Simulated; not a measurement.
{"formula": "Si2NCl5", "space_group": "P2_1/c", "property": "band gap under pressure", "method": {"name": "r²SCAN+rVV10, from cells of slightly less and more volume with the shape and atoms relaxed, at 0 K", "program": "dft", "known_error": "In our tests of r²SCAN on nine mostly stiff crystals without moments, the gap's dE/d ln V was on average 1.0 eV from the measured one and its dE/dP 7 meV per GPa, though a soft crystal's error per GPa can be many times that."}, "notes": ["Its molecules, chains or layers are only weakly bound to one another, so the modulus, and any slope per GPa, is rough.", "The remaining notes are on the crystal's structure and ground state.", "In a crystal of molecules, the gap in r²SCAN+rVV10 was typically 35 to 45% narrower than by G₀W₀ in our tests."], "caution": "Some of these results are doubtful; see the notes after them.", "values": {"gap_slope_with_pressure_meV_per_GPa": 56.4, "gap_slope_with_log_volume_eV": -0.51, "least_direct_gap_slope_with_log_volume_eV": -0.55, "hydrostatic_bulk_modulus_GPa": 9.0}, "structure": {"cell": {"a": 6.342, "b": 12.579, "c": 11.019, "beta": 111.6}, "sites": [["Si", "4e", 0.0678, 0.0908, 0.4919], ["Si", "4e", 0.2939, 0.5043, 0.2731], ["N", "4e", 0.1375, 0.5071, 0.1108], ["Cl", "4e", 0.05, 0.7257, 0.9561], ["Cl", "4e", 0.0978, 0.0289, 0.8778], ["Cl", "4e", 0.3132, 0.1308, 0.4242], ["Cl", "4e", 0.4422, 0.6475, 0.3317], ["Cl", "4e", 0.469, 0.611, 0.6939]], "relaxed_in": "r²SCAN+rVV10", "starting_structure": "a measured one from the Crystallography Open Database"}, "ground_state": {"method": "r²SCAN+rVV10", "program": "dft", "energy_above_hull_meV_per_atom": 30, "band_gap_eV": 5.86, "magnetic_order": "none"}, "notes_on_the_results": {"notes": ["With 2% less and more volume (steps of 0.02 in ln V), and the shape and atoms relaxed, the pressure changes by +0.20 and −0.16 GPa, which is a bulk modulus of 9.0 GPa. Each 1% of volume changes a by 0.36%, b by 0.38% and c by 0.30%, and the angles too.", "The r²SCAN+rVV10 gap changes by +11 meV when squeezed and by −10 meV when stretched, so dE/d ln V is −0.51 eV and dE/dP is 56.4 meV per GPa.", "The least direct gap changes by +12 meV when squeezed and by −10 meV when stretched, so its dE/d ln V is −0.55 eV and its dE/dP is 61.0 meV per GPa.", "A slope of under 1 eV in the volume is within the method's error, so even its sign is unsure.", "The remaining notes are on the crystal's structure and ground state.", "Its volume ends 7% smaller than in the measured structure from which it began. The calculation leaves out thermal and zero-point expansion."]}, "run_times": {"this_property": ["r²SCAN+rVV10 relaxation in a fixed cell, 9 runs (32 atoms, 63 k-points): from 10 s (1 step) to 96 s (5 steps) on 16 vCPUs, summing to 6.9 min.", "r²SCAN+rVV10 single point with band energies, 3 runs (32 atoms, 12 k-points, bands at 24 k-points): 8 to 24 s each on 16 vCPUs, summing to 49 s.", "Together these used 2.1 vCPU-hours."]}}